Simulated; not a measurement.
{"formula": "LaMnSi2", "space_group": "Cmcm", "property": "dilute substitutional solute", "of": {"solute": "B", "on_the_site_of": "Si"}, "method": {"name": "r²SCAN supercell, relaxed in a fixed cell and corrected for its strain", "program": "dft", "known_error": "In pure non-magnetic metals, plain r²SCAN missed 22 measured heats of solution by 0.13 eV on average and up to 0.5, 32 changes of volume by 0.6 Å³ and up to 3.8, with transition metals' the worst, and 18 bindings with a vacancy by 0.07 eV and up to 0.2, and all three heats at saturation were 0.3 to 0.7 eV too high; no compound was checked; no magnet was checked in this functional."}, "notes": ["One atom of B took the place of one of Si in an antiferromagnetic supercell of 80 atoms that repeats every 9.3 Å, and the atoms were relaxed in the fixed cell. Each of two unlike sites was calculated.", "An element's sites are numbered in the order in which the structure lists them.", "The remaining notes are on the crystal's structure and ground state.", "r²SCAN can give a metal moments that are too large, or that the real one lacks, and can choose the wrong order."], "caution": "Some of these results are doubtful; see the notes after them.", "structure": {"cell": {"a": 4.268, "b": 17.694, "c": 4.159}, "sites": [["La", "4c", 0, 0.0995, 0.25], ["Mn", "4c", 0, 0.7508, 0.25], ["Si", "4c", 0, 0.3272, 0.25], ["Si", "4c", 0, 0.4668, 0.25]], "relaxed_in": "r²SCAN", "starting_structure": "a measured one from the Crystallography Open Database"}, "values": {"replaces": "Si", "site": ["Si", "4c", 0, 0.4668, 0.25], "heat_of_solution_from_its_element_eV": 0.5, "chemical_potential_of_the_replaced_atom_for_that_heat_from_its_element_eV": -0.33, "heat_of_solution_at_saturation_eV": 0.98, "change_of_volume_Å3_per_solute_atom": -11.2}, "ground_state": {"method": "r²SCAN", "program": "dft", "energy_above_hull_meV_per_atom": 0, "magnetic_order": "antiferromagnetic"}, "notes_on_the_results": {"notes": ["Its heat of solution on Si2 is 0.50 eV, counted from α-rhombohedral B (space group R-3m). That is for the growth of the host that favours the solute most, with a chemical potential, counted from the element at 0 K, of −0.33 eV for Si, in equilibrium with solid LaMn₂Si₂ from the Materials Project and solid La₆Si₁₁ (structure by analogy). The heat would be 0.91 eV on Si1. At saturation the heat on Si2 is 0.98 eV, with chemical potentials, counted from the elements at 0 K, of −0.49 eV for B and −0.33 eV for Si, in equilibrium with solid LaMn₂Si₂ from the Materials Project, solid LaB₆ from the Materials Project and solid La₆Si₁₁ (structure by analogy). That heat depends on how stable solid La₆Si₁₁ really is, for which only a predicted structure was used. The higher the heat at saturation, the less dissolves there. The other elements' sites weren't calculated, and may be cheaper.", "With the B on Si2, relaxing moves the nearest atoms: 3 Si by 0.25 Å inwards on average. The B stays on the site, and as nearest neighbours has 3 Si at 2.14 to 2.21 Å. By the cell's stress and the host's bulk modulus, each atom of B would shrink the crystal by 11.2 Å³, or 57% of a mean atom's volume. For the fixed cell's strain, 0.01 eV has been taken off its energy there. The B has next to no moment.", "On Si1 the B would change the volume by −11.1 Å³, and has 1 Si at 2.18 Å and 4 Mn at 2.33 to 2.38 Å.", "No site between the atoms was calculated, and B usually prefers one in a metal. Each cell was relaxed again after the B had been pushed 0.3 Å off its place, so that no symmetry could hold it. That gained no more than 0.02 eV. A lower form may still have been missed. Zero-point motion and the entropy of vibrations are left out."]}, "run_times": {"this_property": ["Choice of a supercell: 2 s on 16 vCPUs (Intel Xeon).", "r²SCAN single point (16 atoms, 540 k-points, spin-polarised): 1.8 min on 4 vCPUs (Intel Xeon 6975P-C).", "r²SCAN single point, 2 runs (16 atoms, 540 k-points, spin-polarised): 4.8 to 4.9 min each on 4 vCPUs (Intel Xeon).", "r²SCAN single point, 2 runs (80 atoms, 108 k-points, spin-polarised): 4.9 to 5.3 min each on 32 vCPUs (AMD EPYC).", "r²SCAN relaxation in a fixed cell, 6 runs (80 atoms, 12 k-points, spin-polarised): from 2.1 min (4 steps) to 3.0 min (5 steps) on 16 vCPUs (AMD EPYC), summing to 15 min.", "Together these used 10 vCPU-hours.", "Its runs, timed or not, include those on the perfect crystal, but not any shared ones behind its elements' energies and its competing phases."]}}